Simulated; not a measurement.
{"formula": "NdVO4", "space_group": "I4_1/amd", "property": "a calculation that gave no result", "of": "the paramagnet's gap, local moments and mass enhancement, from its d electrons' repulsion", "method": {"name": "DFT+DMFT, starting from the crystal as relaxed in r²SCAN", "program": "Quantum ESPRESSO 7.5", "settings": {"double_counting": "following", "bands": "pbesol", "kelvin": 600, "anion_u": true}, "in_general": "Dynamical mean-field theory solves open d shells' density–density repulsion by quantum Monte Carlo, without magnetic order, spin–orbit coupling or correlations between atoms. It starts from DFT, with a fixed U lowering anions' p levels. U is from linear response (±0.5 eV), and J 70% of the atom's. Gaps are mostly within 1 eV of measurement (Fe₂O₃'s is nearly doubled), γ within about threefold. Some Mott insulators stay metallic. This calculation starts from PBEsol's bands. In our tests its gaps on r²SCAN's and PBEsol's bands differed by up to about 0.8 eV, either way. On r²SCAN's its γ was lower in 9 of 10 metals, typically by 15%, and so further below measurement in 8. On r²SCAN's bands over a third of the high-spin oxides of Mn, Fe and Co didn't settle, and so got no values. On PBEsol's, the fluoride MnF₂'s gap is 2 to 4 eV too narrow. Quantum ESPRESSO gives the bands and U. TRIQS gives the orbitals and lattice sums, and w2dynamics the Monte Carlo, which TRIQS repeats. Our own scripts run the loop, fit the self-energy, and derive gaps, masses and γ.", "caveats": ["Our PAW files hold the 4f electrons of Nd in the core, as those of a trivalent ion, so its 4f moments and levels are left out unless a method treats that shell by name."]}, "notes": ["Its times may leave out other runs that it had begun."], "structure": {"origin_choice": 2, "cell": {"a": 7.362, "c": 6.437}, "sites": [["Nd", "4a", 0, 0.75, 0.125], ["V", "4b", 0, 0.25, 0.375], ["O", "16h", 0, 0.0708, 0.2062]], "relaxed_in": "r²SCAN", "starting_structure": "a measured one from the Crystallography Open Database"}, "notes_on_the_results": {"notes": ["In PBEsol without spin, the d shell of V has under 0.25 states in the nearest 1.5 eV of the filled bands or of the empty ones. That is this method's cut-off, so it finds no open shell to correlate."]}, "run_times": {"this_calculation": ["Quantum ESPRESSO, PBEsol ground state with its orbital projections (12 atoms): 21 s on 16 vCPUs (Intel Xeon)."]}}